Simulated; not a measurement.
{"material": "amorphous SiO₂/largely crystalline HfO₂ with an oxide layer of 50% Lu and 50% Nd", "family": "dipole layers between amorphous silica and largely crystalline hafnia", "design": {"dopant": "Lu", "codopant": "Nd", "share": 50}, "added_cations_1e14_per_cm2": {"Lu": 3.63, "Nd": 3.63}, "method": "Learned potentials made this structure. NEP89 quenched the two films, and PET-MAD relaxed them, and then, with every mass set to 25 u, melted the middle of the stack at 5000 K, held it at 3200 K for 4.5 ps, cooled it to 1400 K in 9 ps and then to 100 K, and relaxed it. r²SCAN in our DFT code at 500 eV (PAW, Γ point, dipole correction) then relaxed it for up to 12 steps, towards 0.12 eV/Å. Atoms tagged 0 stayed where the potentials put them, and those tagged 2 moved as one body. The undoped stacks' and crystalline oxides' values were calculated beforehand in our DFT code, with the same PAW files. A threshold shift is the vacuum step of a blank, which is the same stack with a layer of HfO₂, less this stack's. The learned potential is poor for open 4f shells, so it melted La in place of Nd, and only the DFT relaxation tells the two apart. There Nd is trivalent, with its 4f electrons held in the core, so their levels are left out of the gap.", "check_against_measurements": "This method missed its check: for six elements, differences between mean shifts were 0.32 V off, where 0.25 was allowed and predicting no change gives 0.44. That supports a large change's direction, and not its size. The other quantities are unchecked. No measured shift was compared for Lu. No measured shift was compared for Nd.", "limits": "There is no silicon channel, gate metal or fixed charge, and the layer was put at the interface by hand. The potentials have no explicit long-range electrostatics. PET-MAD's energies favour large dipoles more than r²SCAN's do, so it probably exaggerates differences between layers. The slab's free faces can set its gap. The melt's height is fixed by an assumed volume for each oxide, which the added thickness mostly repeats.", "note": "This is one small glass. Its step scatters from glass to glass by 0.6 to 1.2 V, depending on the layer, so only the mean of many is a prediction. A state's shares are as our DFT code divides it among the atoms, and another division would give other shares.", "caution": "Some of these results are doubtful; see the notes after them.", "zero_of_the_shifts": "The blank only adds HfO₂ to HfO₂, which should shift nothing, yet its vacuum step lies 0.26 ± 0.05 V from that of the stack with no layer, for an unknown cause. So the zero of these shifts is unsure by about that much, and those from the blank were mostly more negative than the measured ones.", "threshold_shift_of_all_cells_V": {"mean": -0.295, "standard_error": 0.064, "cells": 128, "mean_from_the_stack_with_no_layer": -0.03}, "r2SCAN": {"vacuum_step_hafnia_less_silica_eV": -2.36, "slab_gap_eV": 3.176, "highest_filled_state_shares": {"O": 0.9, "Si": 0.04, "Hf": 0.0, "Lu": 0.06, "Nd": 0.0}, "lowest_empty_state_shares": {"O": 0.4, "Si": 0.0, "Hf": 0.6, "Lu": 0.0, "Nd": 0.0}, "threshold_shift_V": 0.752, "largest_force_left_eV_per_angstrom": 0.093, "dopants": {"Lu": {"effective_coordination_number": 4.93, "oxygen_bond_angstrom": 2.17, "share_of_its_oxygens_on_Si": 0.57, "share_of_its_oxygens_on_Hf": 0.52}, "Nd": {"effective_coordination_number": 5.23, "oxygen_bond_angstrom": 2.359, "share_of_its_oxygens_on_Si": 0.38, "share_of_its_oxygens_on_Hf": 0.62}}, "Si_O_Si_bridges": 40, "oxygens_on_one_Si": 16, "O_O_bonds": 0}, "structure_from_the_learned_potentials": {"cell_angstrom": [10.5, 10.5, 29.0], "elements": "O O O Si O Si O Si O O O Si Si O Si O Si O O Si O O O Si Si O O O Si Si O Si O Si O Si O Si O Si O O Si O Si O O O O Si O O O O O O O O O O Si O Si O Si O O O O O Si O Hf Hf O Hf O O O O O O Hf O Hf Hf O Hf O Hf O O O O O Hf Hf Hf O O Hf O Hf O O O O Hf Hf O O O Hf O O O Hf O O Hf O O O Hf O O O O O O Hf O Hf O O O Hf O O Hf O O Hf O Lu Lu O O Nd O O O O Nd O O O Nd Nd O Lu O O Lu", "tags": "11101001101000111110100100000011100101010110010010110101001111001000111022211212212212111122111211121212112121212212112221222121211121221212122111111111111111111111", "positions_angstrom": [[2.706, 5.879, 9.885], [0.89, 1.356, 8.976], [4.652, 0.508, 9.794], [3.048, 6.274, 8.385], [8.697, 9.651, 14.361], [3.704, 4.766, 5.92], [3.866, 1.414, 7.43], [3.526, 10.458, 10.839], [8.524, 8.8, 11.419], [5.513, 8.206, 5.305], [4.775, 3.609, 14.609], [8.765, 9.824, 6.238], [5.03, 0.634, 8.247], [2.208, 0.648, 5.481], [2.888, 6.255, 16.538], [2.223, 2.545, 14.335], [5.618, 7.167, 8.927], [5.844, 4.214, 11.688], [8.511, 1.635, 9.816], [8.962, 6.721, 6.429], [4.365, 9.503, 11.855], [8.94, 5.704, 7.709], [10.147, 10.12, 5.393], [10.169, 8.687, 11.259], [7.987, 1.631, 8.224], [7.657, 6.452, 5.458], [0.04, 3.918, 8.866], [5.44, 9.821, 7.356], [5.764, 9.775, 5.748], [8.961, 4.293, 8.505], [10.077, 0.9, 16.35], [5.524, 9.422, 12.991], [2.468, 9.769, 9.805], [3.611, 1.467, 5.83], [2.461, 5.691, 5.317], [6.785, 5.03, 10.673], [8.666, 0.412, 7.428], [8.078, 0.412, 13.591], [1.766, 6.825, 7.564], [1.108, 10.248, 9.054], [6.324, 6.992, 7.502], [7.919, 4.366, 9.726], [3.157, 3.868, 14.345], [6.371, 1.542, 8.297], [6.106, 6.777, 5.897], [4.973, 9.378, 14.482], [8.414, 3.063, 7.575], [5.112, 5.533, 5.494], [2.753, 0.98, 11.786], [1.471, 6.856, 5.955], [6.428, 8.157, 9.916], [10.488, 7.123, 11.161], [4.819, 0.511, 5.153], [8.317, 3.303, 12.067], [8.879, 8.308, 6.834], [7.896, 1.719, 14.581], [3.632, 4.993, 7.54], [3.628, 3.132, 5.507], [4.41, 6.427, 17.204], [10.426, 9.559, 9.901], [7.248, 7.858, 11.307], [5.622, 5.713, 9.72], [1.202, 9.896, 5.9], [1.726, 8.403, 5.42], [9.023, 2.105, 11.288], [1.096, 9.805, 7.504], [4.09, 7.516, 8.583], [7.354, 10.024, 5.421], [0.383, 9.367, 12.559], [4.384, 1.891, 17.859], [0.954, 2.798, 9.709], [10.402, 6.494, 5.687], [4.096, 9.403, 23.413], [9.352, 9.398, 23.425], [5.242, 0.65, 23.847], [3.007, 9.412, 19.688], [1.664, 7.708, 20.105], [0.316, 2.398, 22.028], [4.31, 0.606, 20.046], [5.568, 5.902, 22.028], [5.238, 4.153, 23.842], [6.841, 7.622, 20.179], [4.092, 5.9, 23.412], [8.098, 2.398, 21.842], [5.686, 0.556, 18.586], [1.433, 0.65, 22.31], [4.188, 7.509, 19.771], [0.268, 7.832, 18.43], [1.755, 2.358, 18.113], [8.261, 5.883, 19.658], [0.319, 9.4, 22.03], [8.093, 5.902, 21.841], [1.785, 9.469, 18.016], [2.856, 4.717, 12.999], [1.716, 4.184, 20.17], [1.428, 7.649, 22.306], [8.639, 2.328, 16.462], [3.108, 2.364, 19.582], [9.799, 6.007, 18.195], [2.802, 0.655, 23.785], [0.524, 0.708, 18.048], [10.495, 7.644, 23.84], [5.674, 7.645, 18.423], [5.238, 7.65, 23.843], [9.357, 7.615, 19.953], [7.136, 0.656, 20.168], [8.056, 0.65, 23.803], [10.47, 8.775, 14.633], [4.093, 2.4, 23.415], [1.73, 0.622, 20.106], [2.841, 5.896, 21.823], [7.034, 6.171, 17.99], [1.429, 4.148, 22.308], [2.847, 9.411, 21.825], [4.091, 4.218, 19.258], [5.573, 9.403, 22.033], [8.061, 2.626, 19.781], [6.865, 4.186, 20.147], [2.798, 4.151, 23.781], [9.35, 2.396, 23.425], [0.313, 5.897, 22.024], [10.277, 6.868, 14.178], [8.053, 7.651, 23.798], [6.684, 4.151, 22.324], [10.495, 4.147, 23.842], [7.081, 2.072, 17.96], [2.846, 2.398, 21.824], [9.854, 3.868, 16.461], [2.799, 7.652, 23.775], [8.164, 5.239, 13.861], [8.184, 9.263, 19.792], [9.603, 2.112, 18.566], [9.347, 5.896, 23.424], [2.875, 4.807, 15.778], [8.052, 4.149, 23.798], [8.102, 9.408, 21.842], [3.008, 5.81, 19.738], [10.499, 0.647, 23.845], [9.357, 4.193, 19.917], [6.688, 0.651, 22.327], [9.854, 9.782, 18.904], [5.572, 2.4, 22.034], [6.683, 7.651, 22.325], [6.929, 9.327, 18.201], [0.349, 4.083, 18.377], [6.859, 3.629, 13.714], [10.108, 8.156, 16.574], [7.661, 6.27, 11.312], [9.978, 5.409, 12.417], [2.452, 7.551, 15.745], [9.162, 0.92, 12.43], [6.624, 0.158, 12.889], [7.247, 3.87, 15.952], [5.298, 3.959, 17.048], [1.932, 6.064, 17.931], [6.32, 8.052, 12.61], [1.459, 10.157, 14.724], [3.302, 9.692, 15.862], [8.768, 5.951, 15.895], [2.427, 3.197, 10.069], [3.633, 4.523, 11.069], [4.463, 9.421, 18.064], [0.129, 2.565, 11.176], [1.236, 1.073, 13.119]]}, "structure_after_r2SCAN": {"cell_angstrom": [10.5, 10.5, 29.0], "elements": "O O O Si O Si O Si O O O Si Si O Si O Si O O Si O O O Si Si O O O Si Si O Si O Si O Si O Si O Si O O Si O Si O O O O Si O O O O O O O O O O Si O Si O Si O O O O O Si O Hf Hf O Hf O O O O O O Hf O Hf Hf O Hf O Hf O O O O O Hf Hf Hf O O Hf O Hf O O O O Hf Hf O O O Hf O O O Hf O O Hf O O O Hf O O O O O O Hf O Hf O O O Hf O O Hf O O Hf O Lu Lu O O Nd O O O O Nd O O O Nd Nd O Lu O O Lu", "tags": "11101001101000111110100100000011100101010110010010110101001111001000111022211212212212111122111211121212112121212212112221222121211121221212122111111111111111111111", "positions_angstrom": [[2.684, 5.876, 9.876], [0.761, 1.306, 9.024], [4.61, 0.479, 9.784], [3.048, 6.274, 8.385], [8.563, 9.567, 14.204], [3.704, 4.766, 5.92], [3.866, 1.414, 7.43], [3.468, 10.431, 10.813], [8.468, 8.725, 11.395], [5.513, 8.206, 5.305], [4.527, 3.477, 14.49], [8.765, 9.824, 6.238], [5.03, 0.634, 8.247], [2.208, 0.648, 5.481], [2.576, 6.198, 16.269], [1.944, 2.488, 14.238], [5.604, 7.16, 8.903], [5.768, 4.141, 11.572], [8.488, 1.6, 9.807], [8.962, 6.721, 6.429], [4.263, 9.405, 11.792], [8.94, 5.704, 7.709], [10.147, 10.12, 5.393], [10.089, 8.526, 11.126], [7.987, 1.631, 8.224], [7.657, 6.452, 5.458], [0.04, 3.918, 8.866], [5.44, 9.821, 7.356], [5.764, 9.775, 5.748], [8.961, 4.293, 8.505], [9.8, 0.931, 16.055], [5.431, 9.385, 12.91], [2.38, 9.755, 9.82], [3.611, 1.467, 5.83], [2.461, 5.691, 5.317], [6.721, 4.993, 10.593], [8.666, 0.412, 7.428], [7.958, 0.337, 13.456], [1.766, 6.825, 7.564], [1.033, 10.203, 9.046], [6.324, 6.992, 7.502], [7.941, 4.341, 9.748], [2.919, 3.764, 14.209], [6.371, 1.542, 8.297], [6.106, 6.777, 5.897], [4.893, 9.408, 14.407], [8.414, 3.063, 7.575], [5.112, 5.533, 5.494], [2.729, 0.956, 11.792], [1.471, 6.856, 5.955], [6.372, 8.153, 9.909], [10.341, 6.962, 10.992], [4.819, 0.511, 5.153], [8.227, 3.217, 12.057], [8.879, 8.308, 6.834], [7.655, 1.64, 14.42], [3.632, 4.993, 7.54], [3.628, 3.132, 5.507], [4.099, 6.466, 16.885], [10.338, 9.439, 9.803], [7.169, 7.824, 11.289], [5.602, 5.672, 9.624], [1.202, 9.896, 5.9], [1.726, 8.403, 5.42], [8.98, 2.068, 11.264], [1.096, 9.805, 7.504], [4.09, 7.516, 8.583], [7.354, 10.024, 5.421], [0.326, 9.194, 12.427], [4.092, 1.97, 17.61], [0.899, 2.765, 9.694], [10.402, 6.494, 5.687], [3.757, 9.413, 23.105], [9.014, 9.408, 23.117], [4.904, 0.66, 23.539], [2.68, 9.426, 19.388], [1.34, 7.72, 19.823], [-0.022, 2.408, 21.72], [3.991, 0.622, 19.752], [5.23, 5.912, 21.72], [4.9, 4.163, 23.534], [6.503, 7.639, 19.875], [3.753, 5.909, 23.104], [7.76, 2.408, 21.534], [5.356, 0.584, 18.284], [1.095, 0.66, 22.002], [3.868, 7.521, 19.456], [-0.069, 7.834, 18.174], [1.449, 2.354, 17.823], [7.938, 5.881, 19.359], [-0.019, 9.41, 21.722], [7.755, 5.912, 21.533], [1.482, 9.436, 17.71], [2.678, 4.64, 12.884], [1.407, 4.193, 19.877], [1.09, 7.659, 21.998], [8.363, 2.344, 16.239], [2.798, 2.392, 19.272], [9.493, 5.99, 17.961], [2.464, 0.665, 23.478], [0.238, 0.693, 17.718], [10.157, 7.654, 23.532], [5.376, 7.66, 18.123], [4.9, 7.66, 23.535], [9.005, 7.632, 19.669], [6.794, 0.661, 19.874], [7.718, 0.66, 23.495], [10.318, 8.633, 14.42], [3.755, 2.409, 23.107], [1.411, 0.62, 19.804], [2.503, 5.906, 21.515], [6.722, 6.18, 17.686], [1.091, 4.158, 22.0], [2.509, 9.421, 21.517], [3.782, 4.261, 18.964], [5.235, 9.413, 21.725], [7.738, 2.629, 19.482], [6.535, 4.189, 19.841], [2.46, 4.161, 23.473], [9.012, 2.406, 23.117], [-0.025, 5.907, 21.717], [10.026, 6.717, 14.031], [7.715, 7.66, 23.49], [6.345, 4.16, 22.016], [10.157, 4.157, 23.534], [6.763, 2.079, 17.691], [2.508, 2.408, 21.516], [9.597, 3.882, 16.171], [2.461, 7.662, 23.467], [7.835, 5.223, 13.679], [7.862, 9.288, 19.478], [9.304, 2.101, 18.288], [9.009, 5.906, 23.116], [2.639, 4.712, 15.62], [7.714, 4.159, 23.49], [7.764, 9.418, 21.534], [2.693, 5.829, 19.446], [10.161, 0.657, 23.537], [9.025, 4.183, 19.634], [6.35, 0.661, 22.019], [9.539, 9.796, 18.612], [5.234, 2.41, 21.726], [6.345, 7.661, 22.017], [6.609, 9.34, 17.893], [0.044, 4.071, 18.1], [6.639, 3.549, 13.571], [9.775, 8.094, 16.343], [7.554, 6.233, 11.265], [9.689, 5.309, 12.302], [2.076, 7.421, 15.388], [9.121, 0.853, 12.372], [6.537, 0.096, 12.694], [6.992, 3.878, 15.774], [5.007, 3.991, 16.802], [1.624, 6.063, 17.651], [6.237, 8.004, 12.591], [1.244, 10.104, 14.638], [3.071, 9.438, 15.624], [8.488, 5.906, 15.685], [2.39, 3.122, 9.994], [3.57, 4.462, 10.998], [4.137, 9.444, 17.771], [0.067, 2.59, 11.177], [1.087, 0.991, 13.003]]}, "notes_on_the_results": {"known_limit": "Where our DFT code holds a lanthanide's 4f shell in the core, it uses pslibrary's PAW files with an added f projector. That projector was set by agreement with VASP, so a repeat in VASP isn't wholly independent. "}, "run_times": ["melt and quench of 2 cells with the learned potential PET-MAD, 64 runs (164 atoms): 2,451 to 6,297 s each on 4 vCPUs (AMD EPYC, Intel Xeon).", "r²SCAN relaxation in our DFT code, 128 runs (164 atoms): 128 to 1,250 s each on 16 vCPUs (AMD EPYC, Intel Xeon).", "HSE06 single point in our DFT code, 4 runs (164 atoms): 422 to 1,020 s each on 16 vCPUs (AMD EPYC, Intel Xeon)."]}